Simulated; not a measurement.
{"formula": "Sr3Al2P4", "space_group": "C2/c", "property": "Bader charges", "method": {"name": "r²SCAN, with Bader's analysis of the density", "program": "our DFT code", "known_error": "In our tests on over 100 crystals, our DFT code's and VASP's mean charges of an element differed by 0.01 e in the median, and by about 0.3 e at most, in perchlorates, where our DFT code's match a calculation with all the electrons."}, "notes": ["A Bader charge is not an oxidation state: in a salt it's usually smaller, and in an alloy it also counts how the atoms share the space.", "Our own script averages the atoms' charges, and gives any maximum of the density on a bond between two like atoms of a non-metal or metalloid to those atoms.", "The remaining notes are on the crystal's structure and ground state.", "The gap in r²SCAN is typically 20 to 30% too narrow, by our tests."], "caution": "The crystal's structure or ground state is in some doubt; see the notes after the results.", "values": {"mean_charges_e": {"Sr": 1.46, "Al": 2.13, "P": -2.16}, "mean_basin_volumes_Å3": {"Sr": 19.8, "Al": 6.6, "P": 38.0}}, "structure": {"cell": {"a": 13.198, "b": 10.184, "c": 6.682, "beta": 91.23}, "sites": [["Sr", "4e", 0, 0.0983, 0.25], ["Sr", "8f", 0.1225, 0.3692, 0.5427], ["Al", "8f", 0.2051, 0.1231, 0.9197], ["P", "8f", 0.1186, 0.3224, 0.0238], ["P", "8f", 0.1609, 0.0789, 0.579]], "relaxed_in": "r²SCAN", "starting_structure": "a calculated one from the Materials Project"}, "ground_state": {"method": "r²SCAN", "program": "our DFT code", "energy_above_hull_meV_per_atom": 0, "magnetic_order": "none"}, "notes_on_the_results": {"notes": ["The remaining notes are on the crystal's structure and ground state.", "Learned potentials relaxed some other structures of this formula and put them higher, and DFT didn't calculate them, so one may still be lower."]}, "run_times": {"this_property": ["Our DFT code, r²SCAN single point with Bader charges (18 atoms, 90 k-points): 14 s on 16 vCPUs (Intel Xeon)."]}}